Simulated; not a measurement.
{"formula": "Ag8GeS6", "space_group": "Pmn2_1", "property": "relaxed structure and formation energy", "method": {"name": "r²SCAN", "program": "dft", "known_error": "On compounds other than oxides and halides in our tests, it missed measured formation enthalpies by 0.06 eV per atom and volumes by 1.6% on average. Its competing phases and elements may have used any of our builds. Put on one zero, their energies agreed within 0.13 meV per atom in nine of ten, but about one magnetic run in fifty ended in another state."}, "notes": ["A learned potential took the relaxation's first steps, and DFT finished it. No distortion of lower symmetry was looked for, except any that an order of spins or orbitals brings, so the crystal may be unstable against one.", "The hull is built from a list of measured and predicted phases of these elements, in the same method. Most of those were relaxed by a learned potential and then loosely by DFT, which in a few left the potential's cell as it was.", "In our tests the cohesive energies of 22 transition metals missed by 0.4 eV per atom on average, and a compound carries its elements' errors in proportion.", "A label such as Ag1 counts that element's sites, in the structure's order.", "The formation energy is relative to fcc Ag, diamond Ge and orthorhombic S₈.", "r²SCAN puts Cu's and Ag's filled d levels too high, so such a compound's gap is typically 0.6 to 1.1 eV too narrow, and can close."], "caution": "Some of these results are doubtful; see the notes after them.", "values": {"formation_energy_eV_per_atom": -0.226, "energy_above_hull_meV_per_atom": 0, "cohesive_energy_eV_per_atom": 3.2, "band_gap_eV": 0.6, "gap_is_direct": false, "least_direct_gap_eV": 0.62, "density_g_per_cm3": 6.19, "volume_Å3_per_atom": 20.16, "magnetic_order": "none", "dimensions_of_bonding": 3, "is_polar": true, "nearest_neighbours_Å": {"Ge–S": 2.22, "Ag–S": 2.46}, "neighbours": {"Ag1": "4 S (1 at 2.55, 1 at 2.61 and 2 at 2.64 Å) and 2 Ag at 2.97 Å [AgS₄ tetrahedron, angles 98 to 129°]", "Ag2": "3 S (1 at 2.46, 1 at 2.52 and 1 at 2.85 Å, the nearest two 152° apart) and 6 Ag (2 at 2.91, 2 at 3.04 and 2 at 3.12 Å)", "Ag3": "4 S (3 at 2.46 to 2.73 and 1 at 3.16 Å) and 5 Ag at 3.01 to 3.12 Å [1 more S at 3.59 Å]", "Ag4": "4 S at 2.53 to 2.86 Å and 5 Ag at 2.91 to 3.13 Å", "Ag5": "3 S (1 at 2.57, 1 at 2.58 and 1 at 2.61 Å) and 5 Ag at 2.97 to 3.12 Å", "Ge": "4 S (1 at 2.22, 2 at 2.23 and 1 at 2.24 Å) [GeS₄ tetrahedron, angles 106 to 112°]", "S1": "8 Ag (6 at 2.52 to 2.66 and 2 at 3.16 Å)", "S2": "1 Ge at 2.24 Å and 5 Ag (2 at 2.57, 1 at 2.85 and 2 at 2.86 Å)", "S3": "5 Ag (2 at 2.46, 2 at 2.53 and 1 at 2.55 Å)", "S4": "1 Ge at 2.22 Å and 3 Ag (1 at 2.46 and 2 at 2.61 Å)", "S5": "1 Ge at 2.23 Å and 4 Ag at 2.57 to 2.73 Å"}, "shortest_distances_of_other_pairs_Å": {"Ag–Ge": 3.52}, "lowest_mixture_of_other_formulas": [{"formula": "Ag10Ge3S11", "space_group": "P-1", "share_of_atoms": 0.533, "formation_energy_eV_per_atom": -0.268, "structure_is_by_analogy": true}, {"formula": "Ag2S", "space_group": "Cmcm", "share_of_atoms": 0.467, "formation_energy_eV_per_atom": -0.125, "structure_is_from": "the Materials Project"}], "energy_above_that_mixture_meV_per_atom": -24}, "measured": ["Measured on Ag8GeS6 (Pna21): band gap 1.39 eV (single crystal, photocurrent quantum yield spectra).", "Measured on Ag8GeS6 (Pna21): band gap 1.4 eV (single crystal).", "Measured on Ag8GeS6 (canfieldite (cubic)): density 6.266 g/cm³ (single crystal, natural mineral).", "Measured on Ag8GeS6 (argyrodite, Pna21): density 6.235 g/cm³ (natural mineral, Colquechaca, 0.10% Sn).", "Measured on Ag8GeS6 (Pna21): formation enthalpy -287.9 kJ/mol (powder, 298 K, EMF with Ag4RbI5 solid electrolyte).", "Measured on Ag8GeS6 (Pna21): formation enthalpy -310 kJ/mol (298 K, EMF).", "Measured on Ag8GeS6 (α''): optical gap 1.48 eV (293 K, absorption edge).", "Measured on Ag8GeS6 (Pna21): volume 19.99 Å³/atom (diffraction)."], "structure": {"cell": {"a": 7.672, "b": 7.48, "c": 10.54}, "sites": [["Ag", "2a", 0, 0.124, 0], ["Ag", "2a", 0, 0.2122, 0.442], ["Ag", "4b", 0.2018, 0.647, 0.1167], ["Ag", "4b", 0.2041, 0.6059, 0.8279], ["Ag", "4b", 0.2034, 0.0303, 0.2308], ["Ge", "2a", 0, 0.7457, 0.483], ["S", "2a", 0, 0.3038, 0.2122], ["S", "2a", 0, 0.5081, 0.6117], ["S", "2a", 0, 0.7873, 0.9649], ["S", "2a", 0, 0.983, 0.61], ["S", "4b", 0.2402, 0.7452, 0.3646]], "relaxed_in": "r²SCAN", "before_relaxation": {"source": "a calculated one from the Alexandria database", "space_group": "Pmn2_1", "cell": {"a": 7.731, "b": 7.544, "c": 10.631}, "sites": [["Ag", "2a", 0, 0.1224, 0], ["Ag", "2a", 0, 0.2106, 0.4449], ["Ag", "4b", 0.2028, 0.6477, 0.1194], ["Ag", "4b", 0.2044, 0.605, 0.8293], ["Ag", "4b", 0.205, 0.0286, 0.2325], ["Ge", "2a", 0, 0.7452, 0.4844], ["S", "2a", 0, 0.2984, 0.2151], ["S", "2a", 0, 0.5075, 0.6137], ["S", "2a", 0, 0.7842, 0.9678], ["S", "2a", 0, 0.9819, 0.6121], ["S", "4b", 0.2415, 0.7448, 0.3665]]}}, "notes_on_the_results": {"notes": ["With a gap as narrow as this crystal's, r²SCAN can put the wrong valley lowest, as it does in Ge.", "Through its 3 to 4 S, each Ag shares a face with 0 to 1 Ag, an edge with 0 to 1 Ag, and corners with 12 to 17 Ag (Ag–S–Ag 68 to 165°) and 2 Ge. Through its 4 S, Ge shares corners with 16 Ag.", "Another structure of this formula, a measured one (COD 9009692) in space group Pna2_1, lies 1 meV per atom above the crystal, which counts as a tie, and has nearly the same volume.", "No moments survive from a start with parallel spins.", "The band gap is indirect, from a point near k = (0.13, 0.1, 0) to Γ. At their nearest, the two edges' k-points lie 0.13 Å⁻¹ apart. The least direct gap lies at Γ. Here k is in the reciprocal axes of the conventional cell."]}, "run_times": {"relaxation_and_ground_state": ["The learned potential PET-MAD, first guess at the structure, which DFT may not use (30 atoms): 20 s on 4 vCPUs (AMD EPYC).", "r²SCAN single point, 3 runs (30 atoms): from 12 s (3×3×3 k-mesh, spin-polarised) to 21 s (72 k-points) on 16 vCPUs (AMD EPYC), summing to 52 s.", "r²SCAN relaxation (30 atoms, 36 k-points, 5 steps): 29 s on 16 vCPUs (Intel Xeon).", "r²SCAN single point with band energies, 5 runs (30 atoms, 36 k-points): from 11 s (bands at 7 k-points) to 49 s (bands at 72 k-points) on 16 vCPUs (AMD EPYC), summing to 1.9 min.", "Together these used 53 vCPU-minutes."]}}